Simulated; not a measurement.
{"fragment": "TiCpCl3", "formula": "TiC5H5Cl3", "covered_by": "H*, 9 in the cell, or 6.6 a nm²", "abbreviations": {"Cp": "cyclopentadienyl, C5H5"}, "face": "γ-TiAl(110)", "about": "Part of a network of reactions for the thermal atomic layer deposition of TiAl on itself. The slab was cut from the crystal at rev-vdW-DF2's lattice (a = 2.808, c = 4.064 Å), and is 8.4 Å thick, with its lowest 57% of atoms held and Al outermost. Its indices are those of the usual four-atom cell, whose a is √2 times that one. In rev-vdW-DF2 it had the lowest surface energy, by only 1 to 3%, of 8 endings of 5 low-index faces that aren't polar, each in its smallest cell, at chemical potentials midway between those of the film's equilibria with its two neighbouring solids. In rev-vdW-DF2's tests of this slab with Cl, CO and an adatom, a finer k-mesh than the energies' moved an energy of adsorption by up to 0.02 eV (1.3%), a wider cell (where the site was the same) by 0.02 eV (1.4%), and more held layers by 0.09 eV (6.0%), where the percentages are of those energies' mean size. The film is taken to be this form of the crystal, though it may grow in another, or be amorphous. The clean slab has no moment in rev-vdW-DF2, but r²SCAN+rVV10 has a magnetic state that is 5 meV an atom lower, which isn't used.", "method": "Plane-wave PAW DFT in our DFT code. rev-vdW-DF2 made the structures and vibrations, from starts that learned potentials proposed, and r²SCAN+rVV10, optB88-vdW and RPBE are single points on those structures. optB88-vdW is close kin to rev-vdW-DF2, so their agreement shows little. RPBE has no dispersion, so it binds large fragments too weakly, to the slab and to each other. A star marks what is adsorbed. Energies are electronic, with no zero-point energy unless they say so. PET-MAD ran with D3 dispersion. The slab is Al48Ti36, with its lowest 48 atoms held, in a cell of 1.37 nm² by 27.5 Å, with a dipole correction. Its k-mesh is 2×2 shifted for structures and 3×3 for energies, which are extrapolated from a Gaussian smearing of 0.2 eV. Each energy had a search for lower electronic states. rev-vdW-DF2's also tested for a magnet, and the other methods have spin only where it found one. In a bond or a structure the slab's atoms are marked (s) and the layer's (l), and z is from the slab's highest atom under the layer alone. Atoms count as bonded within 1.22 times the sum of their covalent radii plus 0.1 Å, and hollows of different stacking aren't told apart. Wavenumbers are with the slab held still, so by the reduced mass the stretch of a bond to one of its atoms is too low, by up to about half where that atom is much the lighter. The layer is held still too, so the stretch of a heavy atom's bond to one of its light atoms can be several times too low. The layer's copies are spectators, and whatever the equation names is added to them. Every structure has that same count, which stay whole on the slab but are arranged anew, and its energy is taken against the layer alone, as its own search arranged it, which needn't be the lowest way. What is added can squeeze the spectators into the rest of a small cell, which can cost more than on a wide face at this coverage. Only a metal atom that is added, bare or in a complex, may bond to spectators, and not if one of its ligands is their like. Any other bond to one counts as another species, and so as another step. Whether such a layer would form, or last at a process's temperature, isn't tested here.", "the_layer_alone_in_rev-vdW-DF2": {"copies_by_their_bonds": {"H to 1 Al and 2 Ti": 8, "H to 2 Al and 2 Ti": 1}}, "known_errors": ["Against 9 binding energies of H, O and small molecules on Ru, Rh and Ir, derived from measurements, the mean absolute error was 0.33 eV (29% of the mean size) in rev-vdW-DF2, 0.49 (43%) in r²SCAN+rVV10, 0.33 (29%) in optB88-vdW and 0.29 (25%) in RPBE. In rev-vdW-DF2, all of them were too strong. RPBE's error is mostly that of NH₃ and two alkanes, which it binds too weakly or not at all. In rev-vdW-DF2, 7 differences between them of over 0.2 eV (0.61 on average) were 25% off, and 100% had the right sign. So rev-vdW-DF2 missed our pass mark (0.2 eV and 25%, with differences under 50% off and 85% right in sign). Trends between faces are barely tested. No measured case had a halogen, a precursor or a large ligand, or was on Mo or a compound.", "In all 26 whole reactions that were checked against tabulated enthalpies (of metal halides, carbonyls and RuO₄), all four methods put the way from the gaseous precursor to the film too far uphill, by a mean 1.6 to 1.9 eV a molecule (47% to 57% of the mean size). Their spread doesn't show this error, and how it's shared among the steps is unknown.", "That check is of clean faces. Among spectators only two values were checked, water's binding among O on Ru and CO's barrier to burning among O on Rh (with 0.44 of a layer, against the measured 0.5), and the mean absolute error was 0.18 eV (20% of the mean size) in rev-vdW-DF2, 0.33 (37%) in r²SCAN+rVV10, 0.18 (21%) in optB88-vdW and 0.27 (30%) in RPBE. These are too few for a pass.", "A lower arrangement may exist. A fragment that is no step's reactant has seldom had such a start.", "Of 161 random states and tops on covered faces, a search twice as long from another seed found one lower by over 0.1 eV for 29 (18%), by 1.12 eV at most, and only a higher one for 25. It found one for 1 of the 2 that had none.", "In 14 random cases with no spin in the narrower cells, VASP's r²SCAN+rVV10 gave the saddles' heights over their two ends within 0.008 eV of this program's on average (1.0% of their mean size), and 0.04 eV at worst."], "search": "The learned potential PET-MAD relaxed 56 starts, and then 32 changes to the lowest. The starts brought the free molecule down onto the layer or into a hole in it, or took its poses from the clean face, so a lower form may lie behind a barrier. Another learned potential relaxed the lowest again. DFT relaxed 6 of the proposed structures. The given state is from one that was taken from the path of a step.", "reaction": "TiCpCl3(g) → TiCpCl3*", "its_energy_eV": {"covered": {"rev-vdW-DF2": -1.76, "r²SCAN+rVV10": -1.85, "optB88-vdW": -1.94, "RPBE": -0.66, "range": "1.28 eV, 82% of their mean size (0.18 eV without RPBE)", "signs": "agree"}, "clean": {"rev-vdW-DF2": -0.93, "optB88-vdW": -1.08, "RPBE": -0.22}}, "rise_from_the_clean_face_eV": {"rev-vdW-DF2": -0.83, "optB88-vdW": -0.86, "RPBE": -0.45, "signs": "agree"}, "entrance": "PET-MAD pressed the molecule through the layer onto the slab and lifted it off in several ways, and DFT relaxed only the highest point of the lowest one or two, with the height of its centre held and springs that keep its bonds from stretching far, which can raise it. A point whose layer then moved by over 0.8 Å is passed over, so the easiest way in may be lower. It lay 2.4 Å from the slab, and at -0.56 eV against the free molecule in rev-vdW-DF2. So no clear barrier over the gas was seen, but the potential may hide one further in. In rev-vdW-DF2 it takes 0.6 eV/Å to hold it there, so it's on a steep slope, and the top lies elsewhere.", "in_rev-vdW-DF2": {"bonded": "Ti to 2 Al; Cl to 1 Al (×3)", "bonded_on_the_clean_face": "Cl to 1 Al (×2)", "bonds_to_the_slab_Å": {"Ti1–Al(s)": [2.88, 3.27], "Cl12–Al(s)": [2.27], "Cl13–Al(s)": [2.3], "Cl14–Al(s)": [2.27]}, "own_bonds_Å": {"Ti1–C2": 2.42, "Ti1–C4": 2.36, "C2–C4": 1.42, "Ti1–C6": 2.33, "C4–C6": 1.42, "Ti1–C8": 2.35, "C6–C8": 1.42, "Ti1–C10": 2.41, "C2–C10": 1.42, "C8–C10": 1.42, "Ti1–Cl12": 2.56, "Ti1–Cl13": 2.66, "Ti1–Cl14": 2.6}, "bader_charge_e": -1.45, "bader_charges_e": {"Ti1": 1.4, "C2": -0.17, "C4": -0.14, "C6": -0.14, "C8": -0.14, "C10": -0.11, "Cl12": -0.81, "Cl13": -0.81, "Cl14": -0.81}, "work_function_eV": {"the_layer_alone": 3.92, "with_it": 4.05}, "moment_of_the_cell_μB": 1.58, "to_the_nearest_spectators_Å": ["H3–H(l) 2.78", "Cl14–H(l) 2.99", "Cl12–H(l) 2.99"], "structure_Å": "Ti1 0.00 0.00 2.51; C2 -1.77 1.51 3.16; H3 -2.48 2.00 2.50; C4 -0.52 2.04 3.58; H5 -0.06 2.95 3.23; C6 0.04 1.14 4.54; H7 1.00 1.25 5.04; C8 -0.86 0.06 4.70; H9 -0.71 -0.81 5.34; C10 -1.97 0.29 3.85; H11 -2.83 -0.36 3.73; Cl12 -1.30 -2.21 2.41; Cl13 1.93 -1.83 2.57; Cl14 2.23 1.34 2.39; Al(s) -1.30 1.00 0.14; Al(s) -1.26 -1.90 0.16; Al(s) 2.07 -1.87 0.28; Al(s) 2.19 1.05 0.14; H(l) -3.13 0.91 0.02; H(l) 4.02 0.98 0.02; H(l) -3.09 -1.85 0.03"}, "notes": ["TiCpCl3* is bound differently on the clean face (Cl to 1 Al (×2)), so the two faces' values are of unlike states."], "doubts": ["Some of these results are doubtful; see the notes after them."], "notes_on_the_results": {"doubts": ["TiCpCl3* has a moment, but r²SCAN+rVV10 would make the whole slab a magnet. So that method ran without spin, and its energy includes rev-vdW-DF2's change with spin, of -0.14 eV.", "TiCpCl3* on the clean face has a moment, but r²SCAN+rVV10 would make the whole slab a magnet. So that method ran without spin, and its energy includes rev-vdW-DF2's change with spin, of -0.10 eV.", "TiCpCl3* on the clean face has a moment in RPBE that differs from rev-vdW-DF2's by over 2 μB, so that energy may include the slab's own magnetism."]}, "run_times": ["a search for a fragment's layers with the learned potential PET-MAD (116 atoms): 2,488 s on 16 vCPUs (AMD EPYC).", "anneals by molecular dynamics, and relaxations with a learned potential, and not DFT (93 atoms): 123 s on one shared H100.", "relaxations with a learned potential, and not DFT, 2 runs (93 to 107 atoms): 2 to 3 s each on one shared H100.", "rev-vdW-DF2 relaxation of a slab in our DFT code, 11 runs (93 to 107 atoms): 41 to 1,103 s each on 16 vCPUs (AMD EPYC, Intel Xeon).", "rev-vdW-DF2 single point on a slab in our DFT code, with a search for lower electronic states, 9 runs (93 to 107 atoms): 23 to 358 s each on 16 vCPUs (AMD EPYC, Intel Xeon).", "a search for a fragment's poses with the learned potential PET-MAD (98 atoms): 738 s on 16 vCPUs (AMD EPYC).", "a search for a fragment's poses among spectators with the learned potential PET-MAD (107 atoms): 585 s on 16 vCPUs (AMD EPYC).", "r²SCAN+rVV10 single point on a slab in our DFT code, with a search for lower electronic states, 5 runs (93 to 107 atoms): 114 to 746 s each on 16 vCPUs (AMD EPYC, Intel Xeon).", "optB88-vdW single point on a slab in our DFT code, with a search for lower electronic states, 3 runs (93 atoms): 49 to 100 s each on 16 vCPUs (AMD EPYC, Intel Xeon).", "RPBE single point on a slab in our DFT code, with a search for lower electronic states, 3 runs (93 atoms): 44 to 58 s each on 16 vCPUs (AMD EPYC, Intel Xeon).", "rev-vdW-DF2 single point on a slab in our DFT code, with a search for lower electronic states, 3 runs (107 atoms): 148 to 219 s each on 32 vCPUs (AMD EPYC).", "rev-vdW-DF2 force constants of an adsorbate by finite differences in our DFT code, 3 runs (107 atoms): 569 to 737 s each on 16 vCPUs (AMD EPYC).", "optB88-vdW single point on a slab in our DFT code, with a search for lower electronic states, 2 runs (107 atoms): 226 to 317 s each on 32 vCPUs (AMD EPYC).", "RPBE single point on a slab in our DFT code, with a search for lower electronic states, 2 runs (107 atoms): 137 to 237 s each on 32 vCPUs (AMD EPYC).", "rev-vdW-DF2 relaxation with a molecule's height held in our DFT code, with the learned potential PET-MAD choosing the steps, 2 runs (107 atoms): 239 to 321 s each on 16 vCPUs (AMD EPYC)."]}